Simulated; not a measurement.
{"formula": "GaAlO3", "space_group": "C2/m", "property": "point defect", "of": {"defect": "interstitial Ga"}, "method": {"name": "HSE06 supercell at one k-point, with the atoms relaxed from where r²SCAN left them after a search in PBEsol, and corrected for its size, with r²SCAN's changes of energy in a larger supercell of 190 atoms", "program": "VASP 6.6.1, with our DFT code for the band gap and the permittivities, and pydefect 0.10.1 for the correction", "known_error": "This sort of defect wasn't checked systematically, but donors' levels deeper than 0.1 eV were 0.3 eV from measured ones on average, and anion vacancies' 0.5 eV; those tests had no larger supercell and no relaxation in the hybrid."}, "notes": ["Charges from +3 to +1 were calculated, in a supercell of 100 atoms whose images lie 10.3 Å apart. There, at one mean-value k-point, away from Γ, VASP relaxed 23 defect structures with PBEsol, and then, with r²SCAN, the best at each charge that the defect held. A relaxation stops, often at its first step in the second functional, once it is predicted to gain under 4 meV more in the first or 8 meV in the second, and that gain is counted. One that runs out of steps may have up to 50 meV left. The size correction (after Kumagai and Oba) uses a static permittivity of 8.4 to 11.1 by axis.", "Each charge's spin was chosen at a k-point that splits degenerate levels, and in PBEsol unless another came close there, so a higher one may be the true one. Only its likeliest places were calculated, so a lower one may have been missed. Only the nearest neighbours are listed, so longer bonds may be left out.", "The remaining notes are on the crystal's structure and ground state.", "The gap in r²SCAN is typically 20 to 30% too narrow, by our tests."], "caution": "Some of these results are doubtful; see the notes after them.", "structure": {"cell": {"a": 12.003, "b": 2.954, "c": 5.724, "beta": 104.26}, "sites": [["Ga", "4i", 0.0915, 0, 0.2969], ["Al", "4i", 0.3399, 0, 0.1816], ["O", "4i", 0.1651, 0, 0.6174], ["O", "4i", 0.1751, 0, 0.0611], ["O", "4i", 0.4988, 0, 0.2409]], "relaxed_in": "r²SCAN", "starting_structure": "an ordered model of a disordered alloy, made by putting other elements into a structure from the Materials Project or the Crystallography Open Database and relaxing it with the learned potential PET-OMat"}, "values": {"host_band_gap_eV": 5.19, "stable_charges": null, "transition_levels": [{"charges": "+3/+1", "above_valence_band_eV": 3.39, "below_conduction_band_eV": 1.8}, {"charges": "+1/0", "above_valence_band_eV": null, "below_conduction_band_eV": null}]}, "ground_state": {"method": "r²SCAN", "program": "our DFT code", "energy_above_hull_meV_per_atom": 2, "magnetic_order": "none"}, "notes_on_the_results": {"notes": ["VASP then relaxed the perfect cell and three of the defect's structures in HSE06, on the same lattice. The perfect cell's atoms moved by up to 0.01 Å, which gained 0.04 eV, and the defect's structures were given the same moves beforehand. The valence-band top is the perfect cell's highest level, moved by r²SCAN's step from its k-point to the true top. The gap of 5.19 eV is HSE06's by our DFT code on r²SCAN's structure, plus the 0.05 eV by which relaxing widened it at the cell's k-point.", "The study in r²SCAN has these doubts. No charge more negative than +1 was calculated. The defect may rearrange again to take more carriers, so which of those are stable isn't known. The hybrid started only from its structures, so a level beside a charge of 0 isn't settled here either.", "With r²SCAN, VASP also relaxed the states that are stable or nearly so in a larger supercell, of 190 atoms whose images lie 13.1 Å apart, and corrected them likewise. That changed their energies by +0.04 eV at +3, +0.03 eV at +2 and −0.05 eV at +1. HSE06 wasn't run in that cell, and its energies at those charges are given the same changes.", "As the Fermi level rises through the gap, the defect's charge seems to go from +3 to +1, then 0. (+3/+1) lies 3.39 eV above the valence-band top and 1.80 eV below the conduction-band bottom. It takes more than one electron at once, but there the charge +2 lies 0.08 eV higher, so near that a negative U isn't shown. (+1/0) is shallow: no supercell had that charge, and a hydrogen-like model with a calculated band mass of 0.35 free-electron masses binds it by roughly 0.053 eV. No negative state was found to be stable in the gap.", "Counting from the valence-band top, the study from r²SCAN's energies, in HSE06's gap of 5.14 eV on r²SCAN's structure, has (+3/+1) at 3.34 eV; (+1/0) shallow, about 0.053 eV from the conduction-band bottom by a hydrogen-like model. Not all of that study's levels are settled.", "At a charge of +3, it has 6 O at 1.89 to 2.26 Å, and 2 Ga atoms have moved 1.3 Å away from it. At a charge of +1, it has 3 O at 1.88 to 2.03 Å, and one Ga atom has moved 1.3 Å away from it.", "The defect's own relaxation in HSE06 gained 0.05 eV at +3, 0.07 eV at +2 and 0.05 eV at +1.", "The following capture's numbers are only for information, and aren't settled, since one of its two states isn't counted as stable. At a charge of +1 the defect can capture a hole from the valence-band top, which frees 3.31 eV. The atoms then move, by 2.6 amu^½ Å in mass-weighted distance, and give 1.47 eV to phonons, so the emission peaks at 1.84 eV. Of that relaxation, 0.41 eV is the correction for the cell's size, mostly for the ions' polarisation beyond it. The motion and its forces are only those within the cell. By the forces that set off that motion, the phonons' mean energy is 74 meV, and so the Huang–Rhys factor is 20. That makes the band 0.78 eV wide at half its height in the cold, and 0.82 eV at 300 K. The two states' parabolas cross 0.58 eV up, which is the classical barrier to capture without light. Any error in HSE06's gap passes into these energies. This capture is at the level (+2/+1), 3.31 eV above the valence-band top and 1.88 eV below the conduction-band bottom. That isn't among the levels above, since the state at a charge of +2 misses being stable by 0.08 eV where it comes nearest. In that state, with one unpaired electron and 40% of the atoms' spin on one Ga, it has 4 O at 1.82 to 1.98 Å, and one Ga atom has moved 1.5 Å away from it.", "No run was made at a charge of 0, so a deeper state there isn't ruled out. No run was made at a negative charge, since the search stops where PBEsol shows no level of the defect's own for more electrons, so such a state isn't ruled out. No search was made for a distortion that traps its electron on the host's atoms, and one so light is taken to stay free.", "HSE06 often makes so wide a gap too narrow, by a few tenths of an eV or, in the widest, by over 2 eV, so levels may lie further from one edge or both than is given, and one just inside the true gap may be missed."]}, "run_times": {"this_property": ["Our DFT code, r²SCAN single point (10 atoms, 96 k-points): 6 s on 4 vCPUs (AMD EPYC).", "Our DFT code, HSE06 single point with band energies (10 atoms, 80 k-points, bands at 3 k-points): 32 s on 16 vCPUs (AMD EPYC).", "Our DFT code, r²SCAN single point with band energies (10 atoms, 200 k-points, bands at 4 k-points): 9 s on 4 vCPUs (AMD EPYC).", "Our DFT code, r²SCAN DFPT Γ-point phonons, permittivity and Born charges with their ground state (10 atoms, 96 k-points, further k-points of its own for the field's response): 14 s on 16 vCPUs (AMD EPYC).", "pydefect, finite-size charge corrections, 34 runs: 1 to 4 s each on 4 vCPUs, summing to 84 s.", "Its runs, timed or not, include those on the perfect crystal, and the semilocal search for the defect's structures."]}}